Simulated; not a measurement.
{"formula": "SnSe2", "space_group": "P6_3mc", "property": "Raman spectrum", "method": {"name": "harmonic modes at Γ, from force constants by displacements in r²SCAN+rVV10, and Born charges and Raman tensors by perturbation theory in r²SCAN, with Placzek's formula for a powder's areas at 532 nm and 300 K, off resonance", "program": "The DFT code, with our own scripts for the modes, their symmetries and their areas", "known_error": "In our tests on 40 insulators, half of 110 measured Raman lines were met within 1.4%, and nine in ten within 7%; the line of largest area was the one that is measured strongest in 8 of 10 crystals (whose spectra we took from memory), and no efficiency was set against a measured one."}, "notes": ["Strongest means of largest area. Widths aren't calculated, and a narrow line may stand taller.", "Only a few kinds of bond are examined in naming a mode's motion, so it may also stretch others.", "Polar modes are given at their transverse frequencies, with only the Raman area that is scattered within about 15 cm⁻¹ of those. Their longitudinal and oblique waves scatter at other frequencies, and are left out of the lines, the total and the shares.", "The values leave out spin–orbit coupling."], "caution": "Some of these results are doubtful; see the notes after them.", "structure": {"cell": {"a": 3.825, "c": 12.457}, "sites": [["Sn", "2b", "1/3", "2/3", 0], ["Se", "2a", 0, 0, 0.1267], ["Se", "2b", "1/3", "2/3", 0.3735]], "relaxed_in": "r²SCAN+rVV10", "starting_structure": "a calculated one from the Alexandria database"}, "values": {"lines_allowed_by_symmetry": 7, "strongest_line_cm-1": 188, "strongest_line_percent_of_area": 98, "strongest_line_efficiency_1e-9_per_cm_per_sr": 25000, "total_efficiency_1e-9_per_cm_per_sr": 25000, "lines": [{"frequency_cm-1": 23, "symmetry": "E2", "area_percent_of_strongest": null, "kinetic_energy_and_motion": "Se 54%, Sn 46%"}, {"frequency_cm-1": 112, "symmetry": "E2", "area_percent_of_strongest": "<1", "kinetic_energy_and_motion": "Se 100%"}, {"frequency_cm-1": 118, "symmetry": "E1", "area_percent_of_strongest": 1, "kinetic_energy_and_motion": "Se 100%"}, {"frequency_cm-1": 148, "symmetry": "E1", "area_percent_of_strongest": "<1", "kinetic_energy_and_motion": "Sn 57%, Se 43%; stretches Sn–Se"}, {"frequency_cm-1": 152, "symmetry": "E2", "area_percent_of_strongest": "<1", "kinetic_energy_and_motion": "Sn 53%, Se 47%; stretches Sn–Se"}, {"frequency_cm-1": 188, "symmetry": "A1", "area_percent_of_strongest": 100, "kinetic_energy_and_motion": "Se 100%"}, {"frequency_cm-1": 251, "symmetry": "A1", "area_percent_of_strongest": "<1", "kinetic_energy_and_motion": "Sn 57%, Se 43%; stretches Sn–Se"}], "optical_modes_by_where_symmetry_allows_them": {"Raman": "3E2", "Raman and infrared": "2A1 + 2E1", "neither Raman nor infrared": "3B1"}, "mean_electronic_permittivity": 9.15}, "measured": ["Measured on SnSe2 (P-3m1): electronic permittivity 9.4 (along c, infrared reflectivity).", "Measured on SnSe2 (P-3m1): electronic permittivity 10.7 (in the basal plane).", "Measured on SnSe2 (P-3m1): electronic permittivity 10.7 (in the basal plane, infrared reflectivity)."], "ground_state": {"method": "r²SCAN+rVV10", "program": "dft", "energy_above_hull_meV_per_atom": 0, "magnetic_order": "none"}, "notes_on_the_results": {"notes": ["Its lines under 50 cm⁻¹ aren't counted among the strongest, in the shares or in the efficiencies. They lie close to the laser's own line, and their areas go nearly as the inverse square of an unsure frequency. As calculated, and in percent of the strongest line above 50 cm⁻¹, the area is 10 at 23 cm⁻¹.", "In the vibration at 188 cm⁻¹, with the largest move of an atom taken as 0.1 Å, the first-order changes of length include +0.06 Å for Sn–Se (2.71 Å long).", "For the three strongest lines above 50 cm⁻¹, the sites with at least 15% of the kinetic energy are: Se1 (51%) and Se2 (49%) in the A1 line at 188 cm⁻¹; Se1 (52%) and Se2 (48%) in the E1 line at 118 cm⁻¹; Sn (53%), Se2 (27%) and Se1 (19%) in the E2 line at 152 cm⁻¹. An element's sites are numbered in the structure's order.", "With a least direct gap of only 1.00 eV in r²SCAN+rVV10, the Raman strengths are rough, and in our test a gap of 1.2 eV gave ZnO the wrong strongest line. They grow fast as a gap narrows, so any error in the gap shows in them, and a laser of 2.33 eV that is near the real gap, or above it, gives other strengths, by resonance.", "A separate calculation of its harmonic spectrum, by frozen waves, found no imaginary mode at its own wavevectors.", "The remaining notes are on the crystal's structure and ground state.", "At its size, the gap in r²SCAN+rVV10 is typically 20 to 40% too narrow, by our tests, and can be under half the real one."]}, "run_times": {"this_property": ["r²SCAN+rVV10 finite-difference Γ-point phonons with their ground state (6 atoms, 192 k-points): 35 s on 16 vCPUs (AMD EPYC).", "r²SCAN DFPT permittivity and Born charges with their ground state (6 atoms, 192 k-points, 576-point k-mesh for the density and further k-points of its own for the field's response): 1.7 min on 4 vCPUs (AMD EPYC).", "r²SCAN DFPT Raman tensors and χ⁽²⁾ with their ground state (6 atoms, 72 k-points, 980-point k-mesh for the density and further k-points of its own for the field's response): 5.7 min on 16 vCPUs (AMD EPYC).", "Together these used 1.8 vCPU-hours."]}}